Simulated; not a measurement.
{"material": "amorphous SiO₂/largely crystalline HfO₂ with an oxide layer of 75% Sn and 25% Mo", "family": "dipole layers between amorphous silica and largely crystalline hafnia", "design": {"dopant": "Sn", "codopant": "Mo", "share": 25}, "added_cations_1e14_per_cm2": {"Mo": 1.81, "Sn": 5.44}, "method": "Learned potentials made this structure. NEP89 quenched the two films, and PET-MAD relaxed them, and then, with every mass set to 25 u, melted the middle of the stack at 5000 K, held it at 3200 K for 4.5 ps, cooled it to 1400 K in 9 ps and then to 100 K, and relaxed it. r²SCAN at 500 eV (PAW, Γ point, dipole correction) then relaxed it for up to 12 steps, towards 0.12 eV/Å. Atoms tagged 0 stayed where the potentials put them, and those tagged 2 moved as one body. The undoped stacks' and crystalline oxides' values were calculated beforehand in the DFT code, with the same PAW files. A threshold shift is the vacuum step of a blank, which is the same stack with a layer of HfO₂, less this stack's.", "check_against_measurements": "This method missed its check: for six elements, differences between mean shifts were 0.32 V off, where 0.25 was allowed and predicting no change gives 0.44. That supports a large change's direction, and not its size. The other quantities are unchecked. No measured shift was compared for Mo. No measured shift was compared for Sn.", "limits": "There is no silicon channel, gate metal or fixed charge, and the layer was put at the interface by hand. The potentials have no explicit long-range electrostatics. PET-MAD's energies favour large dipoles more than r²SCAN's do, so it probably exaggerates differences between layers. The slab's free faces can set its gap. The melt's height is fixed by an assumed volume for each oxide, which the added thickness mostly repeats.", "note": "This is one small glass. Its step scatters from glass to glass by 0.6 to 1.2 V, depending on the layer, so only the mean of many is a prediction. A state's shares are as the DFT code divides it among the atoms, and another division would give other shares.", "zero_of_the_shifts": "The blank only adds HfO₂ to HfO₂, which should shift nothing, yet its vacuum step lies 0.26 ± 0.05 V from that of the stack with no layer, for an unknown cause. So the zero of these shifts is unsure by about that much, and those from the blank were mostly more negative than the measured ones. This layer's mean shift is negative from the blank and positive from the stack with no layer, so the calculation doesn't show which way it moves a threshold.", "threshold_shift_of_all_cells_V": {"mean": -0.128, "standard_error": 0.074, "cells": 120, "mean_from_the_stack_with_no_layer": 0.146}, "r2SCAN": {"vacuum_step_hafnia_less_silica_eV": -1.103, "slab_gap_eV": 2.483, "highest_filled_state_shares": {"Si": 0.0, "O": 0.94, "Hf": 0.05, "Sn": 0.0, "Mo": 0.0}, "lowest_empty_state_shares": {"Si": 0.02, "O": 0.39, "Hf": 0.02, "Sn": 0.02, "Mo": 0.56}, "threshold_shift_V": -1.038, "largest_force_left_eV_per_angstrom": 0.203, "dopants": {"Mo": {"effective_coordination_number": 4.08, "oxygen_bond_angstrom": 1.791, "share_of_its_oxygens_on_Si": 0.33, "share_of_its_oxygens_on_Hf": 0.33}, "Sn": {"effective_coordination_number": 4.77, "oxygen_bond_angstrom": 2.013, "share_of_its_oxygens_on_Si": 0.3, "share_of_its_oxygens_on_Hf": 0.43}}, "Si_O_Si_bridges": 40, "oxygens_on_one_Si": 16, "O_O_bonds": 0}, "structure_from_the_learned_potentials": {"cell_angstrom": [10.5, 10.5, 30.0], "elements": "Si Si O O O Si O Si Si O O Si O O Si O O O O O O Si O O Si Si Si Si O O O Si O O O O Si O Si O O O O O Si O O O Si O O Si O Si O O Si O O O Si O Si O O O O O Si O Si O Hf O Hf O O O O O O O O O Hf Hf Hf Hf O O O O O O O Hf Hf Hf O O O O O Hf Hf O O O O Hf O Hf O O O Hf O Hf Hf O Hf O O Hf O O O O Hf Hf Hf O Hf O O O O O Hf O Hf O O O O O O O O O Sn Sn Sn O O O O O O O O O O Sn O Sn Mo O Mo Sn", "tags": "11010011101110000100101101000010011000100000001101111100010111110011101111111111112121212122211211222122222122221212212212121221212111212111122211111111111111111111111111", "positions_angstrom": [[9.517, 4.968, 12.255], [5.685, 7.511, 9.645], [6.332, 1.3, 5.345], [4.615, 4.139, 12.998], [5.314, 8.679, 8.553], [4.929, 1.329, 6.199], [4.509, 1.538, 12.219], [7.62, 3.672, 10.65], [1.237, 1.279, 11.888], [9.841, 3.925, 7.072], [6.055, 3.311, 10.917], [8.83, 1.098, 12.016], [9.825, 3.959, 13.509], [1.359, 10.039, 5.592], [8.41, 9.022, 7.539], [3.289, 8.158, 5.772], [5.456, 6.79, 6.568], [7.991, 4.898, 11.696], [3.045, 9.826, 7.785], [9.927, 9.384, 7.11], [4.435, 6.59, 10.163], [8.284, 3.799, 7.534], [1.529, 2.837, 11.502], [6.645, 2.481, 13.364], [10.483, 0.13, 6.237], [9.061, 7.735, 12.984], [7.74, 1.018, 6.12], [6.879, 6.454, 7.263], [4.402, 2.863, 6.279], [0.426, 1.409, 7.107], [8.949, 1.387, 13.648], [3.821, 6.833, 6.551], [3.861, 0.31, 5.509], [4.056, 1.855, 18.37], [1.845, 3.765, 18.364], [8.003, 7.577, 6.934], [0.567, 2.962, 7.498], [3.082, 6.84, 8.03], [1.092, 3.886, 10.35], [7.867, 2.301, 7.106], [8.279, 9.181, 9.131], [9.19, 0.723, 5.366], [6.716, 6.516, 8.882], [3.444, 5.372, 5.925], [4.472, 10.071, 8.558], [1.948, 3.514, 6.924], [3.073, 6.123, 16.157], [4.583, 0.028, 10.081], [2.856, 9.693, 6.155], [9.96, 6.364, 13.008], [8.498, 2.435, 11.192], [3.39, 5.753, 9.214], [6.45, 8.274, 10.851], [2.357, 4.053, 19.858], [8.104, 3.951, 9.126], [0.556, 2.949, 9.117], [3.469, 4.04, 6.874], [1.421, 1.03, 13.46], [7.447, 10.14, 6.901], [0.573, 8.496, 16.654], [5.384, 2.911, 12.368], [3.914, 9.385, 12.371], [7.109, 9.054, 17.945], [2.319, 0.414, 11.08], [3.98, 4.497, 8.38], [5.157, 0.792, 7.733], [2.181, 5.059, 10.022], [7.784, 10.451, 11.519], [3.86, 0.269, 11.474], [7.414, 4.981, 6.838], [7.887, 9.05, 10.696], [9.021, 8.166, 11.431], [7.582, 7.057, 20.499], [5.493, 8.997, 18.142], [7.444, 0.845, 20.584], [8.704, 3.856, 18.103], [8.729, 6.849, 16.073], [0.377, 6.658, 18.708], [5.793, 6.563, 16.635], [0.087, 5.165, 16.488], [2.633, 8.051, 21.005], [9.064, 2.845, 21.01], [2.36, 9.606, 24.646], [7.885, 10.309, 18.64], [2.358, 2.921, 23.121], [7.7, 3.855, 20.036], [5.858, 8.17, 23.126], [8.858, 1.778, 17.691], [4.108, 6.767, 22.64], [5.496, 0.136, 20.406], [9.36, 9.602, 24.651], [7.608, 9.289, 22.834], [2.358, 1.545, 24.593], [8.776, 5.57, 19.912], [3.691, 8.772, 15.293], [4.11, 0.256, 24.218], [9.367, 5.824, 17.827], [4.322, 5.992, 20.661], [2.359, 6.796, 24.596], [0.608, 9.289, 22.83], [0.611, 6.768, 22.639], [6.044, 9.428, 14.136], [0.608, 4.039, 22.828], [5.858, 2.922, 23.121], [7.61, 0.255, 24.219], [2.356, 4.354, 24.647], [7.607, 6.769, 22.64], [5.686, 7.948, 20.965], [4.107, 1.518, 22.637], [7.609, 5.505, 24.219], [0.611, 1.517, 22.635], [9.359, 2.921, 23.12], [6.28, 5.402, 20.498], [5.86, 4.35, 24.65], [7.791, 7.669, 18.572], [4.108, 5.505, 24.221], [7.61, 1.517, 22.636], [0.549, 1.518, 15.128], [0.609, 5.505, 24.218], [9.359, 6.792, 24.593], [0.566, 0.688, 20.587], [4.109, 4.04, 22.832], [0.695, 9.346, 19.638], [9.359, 8.171, 23.125], [2.829, 0.228, 20.315], [4.112, 9.292, 22.829], [9.359, 1.541, 24.589], [7.588, 7.302, 13.48], [2.36, 8.172, 23.123], [4.107, 9.145, 19.87], [0.61, 0.256, 24.217], [9.367, 7.888, 21.069], [1.221, 9.95, 17.757], [7.445, 9.143, 16.348], [5.858, 9.599, 24.655], [7.368, 2.1, 19.017], [9.359, 4.352, 24.648], [2.153, 2.721, 20.854], [4.212, 1.826, 20.295], [6.065, 2.651, 21.022], [0.757, 7.361, 20.43], [5.86, 1.54, 24.588], [7.609, 4.04, 22.831], [5.856, 6.791, 24.596], [1.628, 3.21, 15.353], [5.042, 6.736, 13.971], [1.937, 1.011, 16.55], [4.1, 6.999, 19.05], [7.389, 4.474, 14.991], [10.385, 4.764, 10.936], [2.964, 2.782, 17.004], [0.691, 4.909, 14.737], [6.988, 6.501, 15.148], [7.162, 1.864, 16.048], [9.698, 8.877, 13.92], [2.155, 5.454, 13.603], [4.015, 4.075, 19.928], [0.071, 1.282, 18.724], [2.081, 5.491, 20.563], [9.474, 2.707, 15.799], [4.341, 3.523, 15.808], [9.26, 0.157, 21.021], [9.871, 0.275, 16.377], [3.819, 5.027, 14.622], [10.294, 0.695, 11.473], [4.079, 7.536, 17.113], [4.642, 8.553, 13.847], [2.987, 9.049, 18.039], [7.855, 2.75, 14.748], [9.331, 8.837, 15.851]]}, "structure_after_r2SCAN": {"cell_angstrom": [10.5, 10.5, 30.0], "elements": "Si Si O O O Si O Si Si O O Si O O Si O O O O O O Si O O Si Si Si Si O O O Si O O O O Si O Si O O O O O Si O O O Si O O Si O Si O O Si O O O Si O Si O O O O O Si O Si O Hf O Hf O O O O O O O O O Hf Hf Hf Hf O O O O O O O Hf Hf Hf O O O O O Hf Hf O O O O Hf O Hf O O O Hf O Hf Hf O Hf O O Hf O O O O Hf Hf Hf O Hf O O O O O Hf O Hf O O O O O O O O O Sn Sn Sn O O O O O O O O O O Sn O Sn Mo O Mo Sn", "tags": "11010011101110000100101101000010011000100000001101111100010111110011101111111111112121212122211211222122222122221212212212121221212111212111122211111111111111111111111111", "positions_angstrom": [[9.487, 5.009, 12.171], [5.678, 7.505, 9.645], [6.332, 1.3, 5.345], [4.836, 4.31, 13.225], [5.314, 8.679, 8.553], [4.929, 1.329, 6.199], [4.292, 1.822, 12.086], [7.54, 3.768, 10.631], [1.119, 1.294, 11.783], [9.841, 3.925, 7.072], [5.961, 3.504, 10.915], [8.726, 1.131, 11.912], [9.743, 3.944, 13.378], [1.359, 10.039, 5.592], [8.41, 9.022, 7.539], [3.289, 8.158, 5.772], [5.456, 6.79, 6.568], [7.959, 5.01, 11.624], [3.045, 9.826, 7.785], [9.927, 9.384, 7.11], [4.431, 6.583, 10.159], [8.284, 3.799, 7.534], [1.4, 2.885, 11.54], [6.551, 2.352, 13.241], [10.483, 0.13, 6.237], [9.079, 7.717, 12.962], [7.74, 1.018, 6.12], [6.879, 6.454, 7.263], [4.402, 2.863, 6.279], [0.426, 1.409, 7.107], [8.866, 1.32, 13.555], [3.821, 6.833, 6.551], [3.861, 0.31, 5.509], [3.644, 1.62, 18.295], [1.474, 3.572, 18.294], [8.003, 7.577, 6.934], [0.567, 2.962, 7.498], [3.082, 6.84, 8.03], [1.056, 3.912, 10.34], [7.867, 2.301, 7.106], [8.279, 9.181, 9.131], [9.19, 0.723, 5.366], [6.716, 6.516, 8.882], [3.444, 5.372, 5.925], [4.472, 10.071, 8.558], [1.948, 3.514, 6.924], [2.703, 6.463, 15.847], [4.552, 0.042, 10.088], [2.856, 9.693, 6.155], [10.007, 6.377, 12.917], [8.358, 2.511, 11.203], [3.385, 5.752, 9.215], [6.44, 8.257, 10.853], [2.019, 3.862, 19.776], [8.104, 3.951, 9.126], [0.556, 2.949, 9.117], [3.469, 4.04, 6.874], [1.253, 0.905, 13.33], [7.447, 10.14, 6.901], [0.228, 8.311, 16.729], [5.325, 3.059, 12.374], [3.794, 9.685, 12.465], [6.784, 8.88, 17.816], [2.24, 0.538, 10.916], [3.98, 4.497, 8.38], [5.157, 0.792, 7.733], [2.182, 5.051, 10.023], [7.684, 10.497, 11.415], [3.762, 0.449, 11.416], [7.414, 4.981, 6.838], [7.853, 9.065, 10.682], [9.012, 8.247, 11.446], [7.248, 6.832, 20.396], [5.174, 8.835, 18.015], [7.091, 0.69, 20.5], [8.486, 3.597, 17.998], [8.465, 6.632, 16.111], [0.124, 6.416, 18.653], [5.289, 6.135, 16.179], [-0.014, 5.037, 16.299], [2.338, 7.818, 20.902], [8.71, 2.627, 20.908], [2.017, 9.394, 24.553], [7.578, 10.167, 18.389], [2.015, 2.709, 23.028], [7.372, 3.662, 19.914], [5.514, 7.958, 23.033], [8.546, 1.547, 17.593], [3.765, 6.555, 22.547], [5.167, -0.047, 20.294], [9.016, 9.39, 24.558], [7.264, 9.077, 22.74], [2.014, 1.333, 24.5], [8.434, 5.366, 19.745], [4.016, 9.03, 15.411], [3.767, 0.044, 24.125], [9.244, 5.49, 17.68], [3.977, 5.824, 20.531], [2.015, 6.584, 24.503], [0.265, 9.077, 22.737], [0.268, 6.556, 22.546], [6.215, 9.628, 13.832], [0.265, 3.827, 22.735], [5.515, 2.71, 23.028], [7.266, 0.043, 24.126], [2.013, 4.142, 24.554], [7.263, 6.557, 22.547], [5.335, 7.739, 20.867], [3.764, 1.306, 22.544], [7.266, 5.293, 24.126], [0.268, 1.305, 22.542], [9.015, 2.709, 23.027], [5.936, 5.193, 20.383], [5.516, 4.138, 24.557], [7.392, 7.549, 18.53], [3.765, 5.293, 24.128], [7.266, 1.305, 22.543], [0.25, 1.249, 14.97], [0.266, 5.293, 24.125], [9.016, 6.58, 24.5], [0.189, 0.465, 20.539], [3.766, 3.828, 22.74], [0.373, 9.134, 19.619], [9.015, 7.959, 23.032], [2.49, 0.04, 20.29], [3.768, 9.08, 22.736], [9.015, 1.329, 24.496], [7.629, 7.222, 13.462], [2.016, 7.96, 23.03], [3.766, 8.968, 19.831], [0.266, 0.044, 24.124], [9.028, 7.652, 20.977], [0.901, 9.793, 17.747], [7.076, 8.778, 16.194], [5.515, 9.387, 24.562], [7.037, 1.914, 18.9], [9.016, 4.14, 24.555], [1.819, 2.538, 20.776], [3.862, 1.644, 20.216], [5.734, 2.451, 20.921], [0.427, 7.154, 20.361], [5.516, 1.328, 24.495], [7.266, 3.828, 22.738], [5.512, 6.579, 24.503], [1.343, 2.91, 15.25], [5.001, 7.043, 13.77], [1.599, 0.768, 16.456], [3.81, 6.802, 18.88], [7.263, 4.362, 14.909], [10.334, 4.822, 10.832], [2.583, 2.568, 16.926], [0.696, 4.693, 14.593], [6.82, 6.398, 15.011], [6.909, 1.756, 15.944], [9.655, 8.819, 13.982], [2.216, 5.158, 13.53], [3.673, 3.875, 19.822], [-0.238, 1.046, 18.647], [1.764, 5.294, 20.494], [9.277, 2.539, 15.71], [3.927, 3.599, 15.974], [8.874, -0.069, 20.899], [9.498, 0.084, 16.27], [3.811, 5.164, 14.763], [10.175, 0.764, 11.299], [3.828, 7.555, 17.001], [4.736, 8.839, 13.815], [2.675, 8.94, 18.02], [7.692, 2.637, 14.684], [9.04, 8.636, 15.844]]}, "run_times": ["melt and quench of 2 cells with the learned potential PET-MAD, 64 runs (170 atoms): 3,435 to 5,877 s each on 4 vCPUs (AMD EPYC, Intel Xeon).", "r²SCAN relaxation, 128 runs (170 atoms): 149 to 1,060 s each on 16 vCPUs (AMD EPYC, Intel Xeon).", "HSE06 single point, 3 runs (170 atoms): 478 to 799 s each on 16 vCPUs (AMD EPYC, Intel Xeon)."]}